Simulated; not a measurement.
{"formula": "Sr2In2Sn", "space_group": "C2/m", "property": "Bader charges", "method": {"name": "r²SCAN, with Bader's analysis of the density", "program": "our DFT code", "known_error": "In our tests on over 100 crystals, our DFT code's and VASP's mean charges of an element differed by 0.01 e in the median, and by about 0.3 e at most, in perchlorates, where our DFT code's match a calculation with all the electrons."}, "notes": ["Sites are numbered by element in the order of the structure's list, and are given only where an element's atoms differ by 0.05 e or more.", "A Bader charge is not an oxidation state: in a salt it's usually smaller, and in an alloy it also counts how the atoms share the space.", "Our own script averages the atoms' charges, and gives any maximum of the density on a bond between two like atoms of a non-metal or metalloid to those atoms.", "Electrons between the atoms, as in an electride, count as an atom's unless the density has a maximum there.", "The values leave out spin–orbit coupling."], "structure": {"cell": {"a": 12.7, "b": 4.708, "c": 12.495, "beta": 115.97}, "sites": [["Sr", "4i", 0.0987, 0, 0.3953], ["Sr", "4i", 0.2889, 0, 0.8371], ["In", "4i", 0.0737, 0, 0.9432], ["In", "4i", 0.3767, 0, 0.3935], ["Sn", "4i", 0.4389, 0, 0.1918]], "relaxed_in": "r²SCAN", "starting_structure": "a calculated one from the Alexandria database"}, "values": {"mean_charges_e": {"Sr": 1.35, "In": -0.8, "Sn": -1.1}, "charges_of_unlike_sites_e": {"In1": -0.45, "In2": -1.15}, "mean_basin_volumes_Å3": {"Sr": 22.8, "In": 40.5, "Sn": 41.4}}, "ground_state": {"method": "r²SCAN", "program": "our DFT code", "energy_above_hull_meV_per_atom": 98, "magnetic_order": "none"}, "run_times": {"this_property": ["Our DFT code, r²SCAN single point with Bader charges (10 atoms, 288 k-points): 11 s on 16 vCPUs (AMD EPYC)."]}}